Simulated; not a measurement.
{"formula": "Y7Sc", "space_group": "Fm-3m", "property": "magnetic ground state among collinear orders", "method": {"name": "r²SCAN", "program": "dft", "known_error": "On metals with no moment on V to Ni or in an f shell in our tests, it told rightly whether a magnet has a net moment or is an antiferromagnet in 4 of 7, gave moments to 7 of 18 that have no magnetic order, and made weak magnets' moments several times too large. Its competing phases and elements may have used any of our builds. Put on one zero, their energies agreed within 0.13 meV per atom in nine of ten, but about one magnetic run in fifty ended in another state."}, "notes": ["The moments are spins alone, and a site's is that within a sphere whose radius is about 0.4 of its atom's shortest bond.", "A label such as Y2 counts that element's sites, in the structure's order."], "caution": "Some of these results are doubtful; see the notes after them.", "structure": {"cell": {"a": 10.166}, "sites": [["Y", "4a", 0, 0, 0], ["Y", "24d", 0, 0.25, 0.25], ["Sc", "4b", 0.5, 0.5, 0.5]], "relaxed_in": "r²SCAN", "starting_structure": "a calculated one from the Alexandria database"}, "values": {"magnetic_order": "antiferromagnetic", "kind_of_order_is_decided_in_this_method": true, "net_moment_μB_per_formula_unit": 0.0, "site_moments_μB": {"Y2": [0.55, -0.55, 0.0], "Sc": [0.84, -0.84]}, "list_of_orders": [{"order": "the ground state's order (spins opposed in half of the Y2–Y2 pairs at 6.18 Å)", "energy_meV_per_magnetic_atom": -54}, {"order": "spins opposed in 1/3 of the Y2–Y2 pairs at 5.05 Å (0.3 μB on only 1/3 of the Y)", "energy_meV_per_magnetic_atom": -30}, {"order": "no moments", "energy_meV_per_magnetic_atom": 0}]}, "ground_state": {"method": "r²SCAN", "program": "dft", "energy_above_hull_meV_per_atom": 76}, "notes_on_the_results": {"notes": ["By their coarse meshes of k-points, the list's energies can be several meV off.", "Spins are parallel out to 3.59 Å, and opposed in half of the Sc–Y2 pairs at 6.23 Å and in half of the Y2–Y2 pairs at 6.23 Å. The spins form alternating (111) layers, 5.9 Å apart. Only some starts reach its moments, and DFT often gives such a metal moments that the real one lacks, so this one's may not be real.", "This is the lowest state found from six collinear starts. The list's distances and energies, per magnetic atom, are from rougher runs with fewer k-points, on the structure relaxed from parallel spins. With the two compared states relaxed and with the full k-points, this state lies 55 meV per magnetic atom below the state without moments. The atoms that count as magnetic here are 3/7 of the Y and all of the Sc.", "In its magnetic order, a distortion strains the crystal by up to 0.2%, which is averaged out in the structure that is given."]}}